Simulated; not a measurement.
{"formula": "Ba2OSe", "space_group": "Pmn2_1", "property": "point defect", "of": {"defect": "La on Ba's site", "site": ["Ba", "2a", 0, 0.07, 0]}, "method": {"name": "r²SCAN+rVV10 supercell at one k-point, searched from several starting structures in PBEsol, relaxed in VASP, given its energies by single points in our DFT code, corrected for its size, and set against HSE06's band edges", "program": "VASP 6.6.1 for the supercells' structures, with our DFT code for their energies, our DFT code for the band edges and the permittivity, and pydefect 0.10.1 for the correction", "known_error": "Twenty donors' levels were 0.15 eV from measured ones on average, but the seven deeper than 0.1 eV were 0.4 off and the worst 1.4; formation energies were 0.5 eV off for Schottky and Frenkel pairs, nearly all in halides, and a like calculation of neutral oxygen vacancies was 0.8 eV off. All those tests but the oxygen vacancies' had VASP's energies for the supercells, and not our DFT code's. The cells weren't relaxed again in our DFT code, which would usually change the energies only slightly."}, "notes": ["Charges from +1 to −1 were calculated, in a supercell of 48 atoms whose images lie 10.7 Å apart. There, at one mean-value k-point, away from Γ, VASP relaxed eleven defect structures with PBEsol, and then, with r²SCAN+rVV10, the best at each charge that the defect held. A relaxation stops, often at its first step in the second functional, once it is predicted to gain under 4 meV more in the first or 8 meV in the second, and that gain is counted. One that runs out of steps may have up to 50 meV left. The size correction (after Kumagai and Oba) uses a static permittivity of 13 to 22 by axis. Of two sites it is on the one that is lowest at a charge of +1, by 0.39 eV in PBEsol. Its other charges were started only there, and on another site its levels may differ.", "The remaining notes are on the crystal's structure and ground state.", "The gap in r²SCAN+rVV10 is typically 20 to 30% too narrow, by our tests."], "caution": "Some of these results are doubtful; see the notes after them.", "values": {"host_band_gap_eV": 2.9, "stable_charges": [1, 0], "further_charges_may_be_stable": true, "transition_levels": [{"charges": "+1/0", "above_valence_band_eV": 2.88, "below_conduction_band_eV": 0.02, "kind": "shallow donor"}], "formation_energy_with_fermi_level_at_valence_band_top_eV": {"+1": -2.05, "0": 0.83}, "formation_energy_with_fermi_level_in_mid_gap_eV": -0.6, "growth_for_these_energies": {"favours_the_defect": "most", "chemical_potentials_from_elements_at_0_K_eV": {"La": -0.94, "Ba": 0.0}, "in_equilibrium_with": ["the phases into which the crystal would decompose, in its place", "solid BaO from the Materials Project", "solid Ba₅LaO₆ (structure by analogy)"]}}, "structure": {"cell": {"a": 4.107, "b": 8.483, "c": 6.553}, "sites": [["Ba", "2a", 0, 0.07, 0], ["Ba", "2a", 0, 0.6508, 0.0856], ["O", "2a", 0, 0.1251, 0.6207], ["Se", "2a", 0, 0.6479, 0.5933]], "relaxed_in": "r²SCAN+rVV10", "starting_structure": "a calculated one from the Open Quantum Materials Database"}, "ground_state": {"method": "r²SCAN+rVV10", "program": "our DFT code", "energy_above_hull_meV_per_atom": 104, "magnetic_order": "none"}, "notes_on_the_results": {"notes": ["Aligned by the mean electrostatic potential, HSE06's valence-band top lies 0.37 eV below r²SCAN+rVV10's, and its conduction-band bottom 0.29 eV above r²SCAN+rVV10's, whose gap is 2.24 eV with the supercell's settings. Unless it is said below, a deep level stays put while those edges move, so its depth changes by that edge's shift.", "The formation energies and levels are from single points in our DFT code with r²SCAN+rVV10, at the same k-point, on the structures that VASP relaxed: the perfect cell's and the defect's at a charge of +1. The elements' energies are our DFT code's too, as the chemical potentials are. The structures, the spins, the orbitals that decide which states count and the band masses are VASP's. So are r²SCAN's own gap and band edges above.", "The level (+1/0) is shallow: no deeper state of its electron was found by a search that began in PBEsol, and a hydrogen-like model with a calculated band mass of 0.45 free-electron masses binds it by roughly 0.022 eV.", "At a charge of +1, it has 3 O at 2.26 to 2.35 Å and 2 Se at 3.09 Å, where Ba had 3 O at 2.53 to 2.75 Å and 2 Se at 3.21 Å.", "These energies put the crystal 104 meV per atom above its competing phases of other formulas, so it is taken as level with them, which narrows the chemical potentials' range or fixes them.", "Where La has a partly filled d or f shell, its levels are less sure, since r²SCAN misplaces such a shell. At a charge of −1 the extra electrons spread widely from each of the search's usual starting structures that settled in PBEsol, whose conduction band lies too low. So four distorted starting structures were relaxed again at a k-point where that band lies 0.37 eV higher. None gave a settled structure with those electrons localised in the gap. A DX centre isn't ruled out.", "O₂ is taken as no richer than at 1000 K and 1 bar, and all else is at 0 K. With the Fermi level less than 2.05 eV above the valence-band top its energy is below zero, so it would form until it had pushed the Fermi level back. No growth is in equilibrium with so unstable a crystal. Its own atoms' chemical potentials are on average 0.10 eV higher than those that are used, and one element's may be many times that, which would shift the formation energies, but not the levels.", "Only the nearest neighbours are listed, so longer bonds may be left out. HSE06 often makes so wide a gap too narrow, by a few tenths of an eV or, in the widest, by over 2 eV, so levels may lie further from one edge or both than is given, and one just inside the true gap may be missed. The edges' error also passes into the formation energies of charged states, and of those with a shallow or localised carrier.", "The remaining notes are on the crystal's structure and ground state.", "Another structure of this formula, one built by analogy with a form of Ba₂OTe, in space group P4/nmm, lies 75 meV per atom below the crystal."]}, "run_times": {"this_property": ["Our DFT code, r²SCAN single point, 2 runs (8 atoms): 15 s (54 k-points) and 27 s (168 k-points) on 4 vCPUs (Intel Xeon).", "Our DFT code, r²SCAN single point with band energies, 3 runs (8 atoms): from 15 s (54 k-points, bands at 4 k-points) to 45 s (54 k-points, bands at 84 k-points) on 4 vCPUs (Intel Xeon), summing to 77 s.", "Our DFT code, HSE06 single point with band energies (8 atoms, 54 k-points, bands at 4 k-points): 80 s on 16 vCPUs (Intel Xeon).", "Our DFT code, r²SCAN DFPT Γ-point phonons, permittivity and Born charges with their ground state (8 atoms, 72 k-points, further k-points of its own for the field's response): 55 s on 16 vCPUs (Intel Xeon).", "pydefect, finite-size charge corrections, 10 runs: 2 to 3 s each on 4 vCPUs, summing to 24 s.", "Our DFT code, r²SCAN+rVV10 single point, 2 runs (48 atoms, 1 k-point): 50 s (charged cell) and 58 s on 4 vCPUs (Intel Xeon).", "Our DFT code, r²SCAN+rVV10 single point with band energies (8 atoms, 108 k-points, bands at 4 k-points): 32 s on 4 vCPUs (Intel Xeon).", "Its runs, timed or not, include those on the perfect crystal, and any on an element, but not those behind its hull of competing phases."]}}